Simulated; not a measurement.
{"formula": "Cr5Ir", "space_group": "Cmmm", "property": "orbital make-up of the electronic states", "method": {"name": "r²SCAN, with Löwdin's projections of the states", "program": "our DFT code", "known_error": "In our tests on 61 crystals, our DFT code and VASP agreed within 0.05 eV on a centre and 1 point on a share nine times in ten, but another choice of orbitals often changes a share by 10 to 60% of itself, and typically moves a centre by 0.1 eV, or by 0.3 for an early metal's d and 0.7 for a metal's p."}, "notes": ["Our DFT code projects the states on free atoms' orbitals, made orthogonal by Löwdin's method, and our own script averages over energy, so counts and shares are approximate.", "A shell's centre is the mean energy of the middle 80% of its filled states, over all its element's atoms, and its marks are the means around their 10% and 90% points. Its count includes its share of the bonds, so a formally empty shell has one too.", "Energies are from the Fermi level, and states are counted down to −12 eV, or −17 for Cr 3d. A shell may have gaps between its marks, so its centre is a mean and needn't be a level. Weight in a distant band can pull a mark far out, and the centre too.", "Densities of states are of both spins, and are converged to about 5%, except beside narrow peaks and in dips. Those at the Fermi level are averaged over about 0.1 eV, so beside a steep edge they take in its tail.", "The rest of the states lies in shells that aren't named, such as most elements' outer s, or in no orbital, as between the atoms. Most metals' empty p shells aren't projected on, so their neighbours' counts and shares take in part of that weight.", "These states are calculated without spin–orbit coupling, which would split Ir 5d.", "The remaining notes are on the crystal's structure and ground state.", "r²SCAN puts the magnetic metals Cr, Fe and Co too low in energy beside many of their compounds, so one that has been made can seem unstable, most of all where that element is among its competing phases.", "r²SCAN can give a metal moments that are too large, or that the real one lacks, and can choose the wrong order.", "r²SCAN's large moments on Cr made several metals' volumes over 5% too large in our tests."], "structure": {"cell": {"a": 4.249, "b": 12.669, "c": 2.98}, "sites": [["Cr", "2a", 0, 0, 0], ["Cr", "4i", 0, 0.329, 0], ["Cr", "4j", 0, 0.1642, 0.5], ["Ir", "2c", 0.5, 0, 0.5]], "relaxed_in": "r²SCAN", "starting_structure": "a calculated one from the Alexandria database"}, "values": {"filled_shells": {"Cr 3d": {"electrons_per_atom": 5.0, "centre_eV": -2.46, "lower_mark_eV": -4.3, "upper_mark_eV": -1.0}, "Ir 5d": {"electrons_per_atom": 8.0, "centre_eV": -3.55, "lower_mark_eV": -5.2, "upper_mark_eV": -1.0}}, "states_at_the_fermi_level_per_eV_per_atom": 0.62, "mean_states_per_eV_per_atom_in_ranges_from_the_fermi_level": {"−1.5 to 0 eV": 0.74, "−0.3 to 0 eV": 0.71, "0 to 0.3 eV": 0.49, "0 to 1.5 eV": 0.95}, "shares_at_the_fermi_level_percent": {"Cr 3d": 70, "Ir 5d": 21, "the rest": 9}, "states_at_the_fermi_level_per_eV_per_atom_of_its_element": {"Cr 3d": 0.52, "Ir 5d": 0.8}}, "ground_state": {"method": "r²SCAN", "program": "our DFT code", "energy_above_hull_meV_per_atom": 60, "magnetic_order": "ferrimagnetic"}, "notes_on_the_results": {"notes": ["Within 1.5 eV of the Fermi level the density of states, per eV and atom and averaged over about 0.1 eV, is highest (1.81) at the upper end of that range. Within 1.5 eV of the Fermi level it is lowest (0.42) at +0.30 eV."]}, "run_times": {"this_property": ["Our DFT code, r²SCAN single point with density of states (6 atoms, 972 k-points, 5,632-point k-mesh for the density of states, spin-polarised): 64 s on 16 vCPUs (Intel Xeon)."]}}